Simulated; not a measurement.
{"formula": "NdRu2B2", "space_group": "Fddd", "property": "orbital make-up of the electronic states", "method": {"name": "r²SCAN, with Löwdin's projections of the states", "program": "our DFT code", "known_error": "In our tests on 61 crystals, our DFT code and VASP agreed within 0.05 eV on a centre and 1 point on a share nine times in ten, but another choice of orbitals often changes a share by 10 to 60% of itself, and typically moves a centre by 0.1 eV, or by 0.3 for an early metal's d and 0.7 for a metal's p."}, "notes": ["Our DFT code projects the states on free atoms' orbitals, made orthogonal by Löwdin's method, and our own script averages over energy, so counts and shares are approximate.", "A shell's centre is the mean energy of the middle 80% of its filled states, over all its element's atoms, and its marks are the means around their 10% and 90% points. Its count includes its share of the bonds, so a formally empty shell has one too.", "Energies are from the Fermi level, and states are counted down to −12 eV, or −17 for Nd 5d and B 2p. A shell may have gaps between its marks, so its centre is a mean and needn't be a level. Weight in a distant band can pull a mark far out, and the centre too.", "Densities of states are of both spins, and are converged to about 5%, except beside narrow peaks and in dips. Those at the Fermi level are averaged over about 0.1 eV, so beside a steep edge they take in its tail.", "The rest of the states lies in shells that aren't named, such as most elements' outer s, or in no orbital, as between the atoms. Most metals' empty p shells aren't projected on, so their neighbours' counts and shares take in part of that weight.", "The d shell of Nd is wide enough to take in part of the neighbours' states, so its weight in the filled states and at the Fermi level can be too high.", "The remaining notes are on the crystal's structure and ground state.", "Nd is calculated as trivalent, with its 4f electrons held in the core, so their moment and levels are left out. Its PAW file is pslibrary's, regenerated with an added f projector that was set by agreement with VASP."], "structure": {"origin_choice": 2, "cell": {"a": 6.514, "b": 9.114, "c": 9.968}, "sites": [["Nd", "8a", 0.125, 0.125, 0.125], ["Ru", "16g", 0.125, 0.125, 0.4883], ["B", "16f", 0.125, 0.4428, 0.125]], "relaxed_in": "r²SCAN", "starting_structure": "a calculated one from the Materials Project"}, "values": {"filled_shells": {"Nd 5d": {"electrons_per_atom": 1.9, "centre_eV": -2.56, "lower_mark_eV": -6.7, "upper_mark_eV": -0.5}, "Ru 4d": {"electrons_per_atom": 7.2, "centre_eV": -2.59, "lower_mark_eV": -5.5, "upper_mark_eV": -0.6}, "B 2p": {"electrons_per_atom": 2.3, "centre_eV": -3.17, "lower_mark_eV": -4.8, "upper_mark_eV": -1.1}}, "states_at_the_fermi_level_per_eV_per_atom": 0.39, "mean_states_per_eV_per_atom_in_ranges_from_the_fermi_level": {"−1.5 to 0 eV": 0.83, "−0.3 to 0 eV": 0.55, "0 to 0.3 eV": 0.3, "0 to 1.5 eV": 0.35}, "shares_at_the_fermi_level_percent": {"Ru 4d": 58, "B 2p": 17, "Nd 5d": 14, "the rest": 10}, "states_at_the_fermi_level_per_eV_per_atom_of_its_element": {"Nd 5d": 0.27, "Ru 4d": 0.56, "B 2p": 0.17}}, "ground_state": {"method": "r²SCAN", "program": "our DFT code", "energy_above_hull_meV_per_atom": 0, "magnetic_order_without_4f_moments": "none"}, "notes_on_the_results": {"notes": ["Within 1.5 eV of the Fermi level the density of states, per eV and atom and averaged over about 0.1 eV, is highest (1.28) at −1.40 eV. It stays above half of that from −2.38 to −0.38 eV, which reaches beyond those 1.5 eV. Within 1.5 eV of the Fermi level it is lowest (0.23) at +0.45 eV."]}, "run_times": {"this_property": ["Our DFT code, r²SCAN single point with density of states (10 atoms, 8×8×8 k-mesh, 14×14×14 k-mesh for the density of states): 30 s on 16 vCPUs (AMD EPYC)."]}}